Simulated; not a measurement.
{"molecule": "GeF4(PH3)", "what": "The cross section and rate for the ionisation of tetrafluoro(phosphine)germanium by electrons, with its polarisability, in the gas", "formula": "H3F4GeP", "ligands": {"PH3": "phosphine"}, "about": "Each species is calculated as one molecule in vacuum, in its lowest form found. Molecules are chosen to fill series, and some have never been made.", "series": ["The ions of MF4(PH3), in the gas", "The ions of GeF4L (L neutral), in the gas"], "method": {"structure": "The lowest form found of the neutral, a singlet, from starts that the learned potential OrbMol-v2 proposed. It was relaxed in ωB97X-D3(BJ), in PySCF.", "cross_section": "The binary-encounter-Bethe (BEB) model of Kim and Rudd (Phys. Rev. A 50, 3954), a formula with no fitted constant, on the binding and kinetic energies of Hartree–Fock orbitals from PySCF 2.15.1. Those are in def2-TZVP. The level with the largest share (94%) of the orbital that ωB97X-D3(BJ)'s ion lacks is moved to ωB97M-V's vertical ionisation energy, as is any that lies above that, and the others keep Hartree–Fock's energies, which are often too deep. The rates depend strongly on those levels, so they're rougher than the peak. It's the total over all the ions that a collision gives, but leaves out excitation followed by autoionisation. Orbitals of like energies are listed together. Atoms beyond Ne have that basis uncontracted, and SBKJC core potentials, after Huo and Kim (Chem. Phys. Lett. 319, 576). Ionisation from those cores is left out.", "on_G₀W₀'s_levels": "The same sum, on ωB97X-D3(BJ)'s orbitals in that basis, with their binding energies from PySCF's G₀W₀ (density-fitted, by analytic continuation), and with no level moved. Each estimates a band of the photoelectron spectrum, without spin–orbit coupling, though beyond about 20 eV a real band often breaks up into satellites. Levels that DFT puts deeper than 40 eV only keep DFT's energies, and are marked so. A level's make-up is Löwdin's, in the free atoms' orbitals.", "dipole_and_polarisability": "ωB97M-V without its VV10 term, in PySCF, with all electrons in x2c-TZVPPall and diffuse functions. The polarisability is the electronic part alone, from the dipole in small static fields."}, "checks_against_measurements": ["On 13 measured peak cross sections of main-group molecules (etchants, CO2 and halides of Si, Ga, Ge and Sn), BEB on Hartree–Fock's levels is off by a mean of 1.54 Å² (20.6%), and it misses the limits that were set beforehand (20% in values, 50% in their differences, and 85% of those with the right sign). Its mean signed error is -9.8%, and its largest is 3.71 Å². Its differences between related molecules are 38% off, and 10 of the 11 that are clearly not zero have the right sign. On those 13, BEB on G₀W₀'s levels is off by 22.7%, and misses the limits too. On 7 more (alcohols, oxides of nitrogen and C2H2), which are too few to judge, the two are off by 12.5% and 20.6%, or 16.1% and 19.5% with a rough value for SiMe4.", "The rates, and the cross sections away from the peak, aren't checked.", "On 240 measured photoelectron bands up to 20 eV, of 50 small closed-shell molecules with no metal (matched in order), G₀W₀ is off by a mean of 0.24 eV (1.6%) and at most 1.0 eV, which passes the limit of 3% that was set beforehand. On 58 measured first bands of closed shells, many with heavy atoms, G₀W₀ is off by a mean of 0.15 eV (1.3%) and at most 0.5 eV, which passes the limit of 3% that was set beforehand. Radicals' aren't checked.", "On 16 measured polarisabilities (of hydrides, halides, three metallocenes and OsO4), ωB97M-V is off by a mean of 0.31 Å³ (3.6%), which passes the limit of 6% that was set beforehand, as do its trends. It had no case like this one, so this counts as unchecked."], "vertical_ionisation_energy_eV": {"ωB97M-V": 11.6, "PBE0-D3(BJ)": 11.44, "r²SCAN-D4": 11.22, "B2GP-PLYP-D3(BJ)": 11.59, "CCSD(T)": 11.71}, "Hartree–Fock_orbitals_[binding_eV,kinetic_eV,electrons]": [[12.4, 30.9, 2, "moved to the ionisation energy"], [16.1, 21.5, 4], [16.9, 84.9, 6], [17.7, 84.0, 6], [18.2, 78.8, 4], [19.3, 71.7, 6], [22.2, 59.8, 2], [25.2, 11.4, 2], [42.5, 104.9, 6], [43.4, 98.0, 2], [715.3, 1013.4, 8]], "BEB_cross_section_Å²": {"12 eV": 0.0362, "15 eV": 0.324, "20 eV": 1.53, "30 eV": 4.8, "50 eV": 8.17, "70 eV": 9.43, "100 eV": 9.84, "200 eV": 8.65, "500 eV": 5.53, "1000 eV": 3.47}, "its_peak": {"eV": 100, "Å²": 9.84}, "BEB_rate_coefficient_for_Maxwellian_electrons_m³_per_s": {"kT = 2 eV": {"value": 5.3e-17, "with_the_methods'_highest_and_lowest_ionisation_energies": [5e-17, 6.4e-17]}, "kT = 3 eV": {"value": 6.3e-16, "with_the_methods'_highest_and_lowest_ionisation_energies": [6.2e-16, 7.1e-16]}, "kT = 5 eV": {"value": 6.1e-15, "with_the_methods'_highest_and_lowest_ionisation_energies": [6e-15, 6.5e-15]}, "kT = 10 eV": {"value": 4.5e-14, "with_the_methods'_highest_and_lowest_ionisation_energies": [4.5e-14, 4.7e-14]}}, "on_G₀W₀'s_levels": {"G₀W₀_levels_[binding_eV,kinetic_eV,electrons,make-up]": [[11.8, 39.6, 2, "54% P 3p, 26% F 2p"], [14.5, 88.0, 4, "98% F 2p"], [15.1, 86.5, 4, "98% F 2p"], [15.3, 59.2, 4, "64% F 2p, 21% H 1s"], [15.5, 83.8, 4, "98% F 2p"], [16.0, 39.6, 4, "36% F 2p, 33% P 3p"], [17.1, 64.0, 2, "73% F 2p"], [17.2, 73.8, 4, "86% F 2p"], [20.1, 59.1, 2, "62% F 2p, 22% Ge 4s"], [22.8, 11.1, 2, "57% P 3s, 35% H 1s"], [36.4, 105.8, 6, "90% F 2s"], [37.3, 96.0, 2, "84% F 2s"], [673.5, 1012.9, 8, "100% F 1s", "DFT's"]], "BEB_cross_section_Å²": {"12 eV": 0.0112, "15 eV": 0.274, "20 eV": 2.21, "30 eV": 5.94, "50 eV": 9.66, "70 eV": 11.0, "100 eV": 11.4, "200 eV": 9.94, "500 eV": 6.31, "1000 eV": 3.95}, "its_peak": {"eV": 97, "Å²": 11.4}, "BEB_rate_coefficient_for_Maxwellian_electrons_m³_per_s": {"kT = 2 eV": 6e-17, "kT = 3 eV": 8e-16, "kT = 5 eV": 7.9e-15, "kT = 10 eV": 5.6e-14}, "agreement": "Its first level, at 11.85 eV, is 2% above ωB97M-V's vertical ionisation energy. Its peak is 16% above that on Hartree–Fock's levels, and its rate at kT = 3 eV is 26% above theirs."}, "in_ωB97M-V": {"dipole_moment_D": 5.45, "mean_polarisability_Å³": 8.53}, "atoms_in_ωB97X-D3(BJ)_Å": "Ge 0.000 0.000 0.000; F 1.516 -0.605 0.562; F -1.011 -1.071 -0.901; F -0.855 -0.028 1.491; F -0.116 1.689 -0.338; P 1.301 0.038 -2.252; H 0.613 0.471 -3.397; H 1.825 -1.176 -2.725; H 2.446 0.847 -2.333", "run_times": ["ωB97X-D3(BJ) relaxations of a neutral species, with its vibrations, and its single points in four functionals and with spin–orbit coupling, and its ions at that structure, its Hartree–Fock orbitals and its dipole in small fields, in PySCF (9 atoms): 472 s on 8 vCPUs (Intel Xeon).", "ωB97X-D3(BJ) single points of a neutral and its cation, with the neutral's Hartree–Fock orbitals and G0W0 levels, in PySCF (9 atoms): 114 s on 4 vCPUs (Intel Xeon)."]}